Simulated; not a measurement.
{"formula": "BaNi2As4", "space_group": "Fddd", "property": "optical response and colour of a metal", "method": {"name": "r²SCAN", "program": "dft", "known_error": "In our tests on 21 metals, its reflectance near 633 nm missed the measured one by 4 percentage points in the median, but by 19 to 28 in copper, TiN and AuAl₂, and in an earlier test by 38 in VN."}, "notes": ["The spectrum is that of independent particles, without local fields or spin–orbit coupling. The free electrons' damping isn't calculated, but taken as 0.1 eV. The transitions between bands are smeared by 0.1 eV, and their lifetimes, which would smooth peaks and dips, are left out.", "A reflectance is a flat surface's at normal incidence, and the colour is that of its mirror reflection in daylight. They and ε are means over polarisations. The film is free-standing and has that mean ε, and the sunlight is AM1.5G. The sphere is far smaller than the wavelength, and a value for a range is a mean over photon energy.", "The lowest plasmon is taken as the first energy at which ε₁ rises through zero with an ε₂ under 2, or under 5 if that zero is sharp. The strongest peak of energy loss can lie far higher. Over 8 eV ε₁ often grazes zero, so the plasmon can be many eV wide, and another zero could have counted. Its energy hasn't been tested against measurement."], "values": {"unscreened_plasma_energy_of_free_electrons_eV": 2.55, "least_unscreened_plasma_energy_over_polarisations_eV": 2.33, "polarisation_of_plasmon_and_onset": "along b", "lowest_plasmon_eV": 14.92, "interband_onset_eV": null, "reflectance_percent": {"450 nm": 43, "550 nm": 46, "633 nm": 47, "650 nm": 48}, "permittivity_at_633_nm": {"ε1": 2.4, "ε2": 15}, "interband_ε2": {"0.5 eV": 51, "0.75 eV": 34, "1 eV": 24, "1.25 eV": 18, "1.5 eV": 20, "2 eV": 15, "3 eV": 11, "5 eV": 8.1}, "colour_CIELAB": {"L*": 73, "a*": -1, "b*": 3, "C*": 3}, "sunlight_absorbed_by_an_opaque_piece_percent": 50, "daylight_through_a_10_nm_film_percent": 31, "width_of_hyperbolic_range_eV": 0.0, "absorption_of_a_small_sphere_in_water_um2_per_um3": {"400 to 700 nm": 18, "700 to 1350 nm": 6.7}, "mean_interband_ε2_from_800_to_2500_nm": 27}, "structure": {"origin_choice": 2, "cell": {"a": 5.662, "b": 10.248, "c": 20.152}, "sites": [["Ba", "8a", 0.125, 0.125, 0.125], ["Ni", "16g", 0.125, 0.125, 0.5043], ["As", "32h", 0.0705, 0.3143, 0.564]], "relaxed_in": "r²SCAN", "starting_structure": "a calculated one, made by putting other elements into a structure from the Materials Project or the Crystallography Open Database and relaxing it with the learned potential PET-OMat"}, "ground_state": {"method": "r²SCAN", "program": "dft", "energy_above_hull_meV_per_atom": 36, "magnetic_order": "none"}, "notes_on_the_results": {"notes": ["The free electrons' plasma energy is 2.55 eV (2.6 along a, 2.7 along b and 2.3 along c). The plasmon is given for light polarised along b, where the crystal conducts best. That polarisation's ε₁ first rises through zero at 1.11 eV, but with an ε₂ of 16 that is too damped to count as a plasmon. The lowest zero that is sharp, or has little loss, is the plasmon at 14.92 eV.", "For light polarised along b, the ε₂ of the transitions between bands is already over 1 at 0.3 eV, the lowest energy that is looked at, so no onset is given. A clear window, in which it stays under 1 just above the plasmon, is looked for only where the plasmon lies under 5 eV.", "The absorption of a small sphere of it in water has no strong, clear peak between 0.5 and 5 eV, but rises to 51 μm² per μm³ by 5 eV. The sphere's plasmon needs ε₁ near −3.5 and a small ε₂.", "From 5.08 eV to 7.11 eV, ε₁ is negative for one polarisation and positive for another, and that is the widest of several such stretches. But to count as hyperbolic it has to be larger in size than ε₂ in both, and no such range is 0.05 eV wide. Within that stretch it comes nearest at 5.76 eV, where ε is −1.5 + 8.3i along a, 1.0 + 6.4i along b and 0.31 + 6.8i along c."]}, "run_times": {"this_property": ["r²SCAN single point with independent-particle optics (14 atoms, 320 k-points, 160-point k-mesh for the optics, 221 bands, k·p interpolation between the k-points): 56 s on 16 vCPUs (AMD EPYC)."]}}